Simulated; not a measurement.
{"formula": "SiP2S6", "space_group": "R3", "property": "Raman spectrum", "method": {"name": "harmonic modes at Γ, from force constants by displacements in r²SCAN+rVV10, and Born charges and Raman tensors by perturbation theory in r²SCAN, with Placzek's formula for a powder's areas at 532 nm and 300 K, off resonance", "program": "The DFT code, with our own scripts for the modes, their symmetries and their areas", "known_error": "In our tests on 40 insulators, half of 110 measured Raman lines were met within 1.4%, and nine in ten within 7%; the line of largest area was the one that is measured strongest in 8 of 10 crystals (whose spectra we took from memory), and no efficiency was set against a measured one."}, "notes": ["Strongest means of largest area. Widths aren't calculated, and a narrow line may stand taller.", "Only a few kinds of bond are examined in naming a mode's motion, so it may also stretch others.", "Stability away from Γ wasn't calculated.", "The remaining notes are on the crystal's structure and ground state.", "The gap in r²SCAN+rVV10 is typically 20 to 30% too narrow, by our tests."], "caution": "Some of these results are doubtful; see the notes after them.", "structure": {"cell": {"a": 5.808, "c": 18.972}, "sites": [["Si", "3a", 0, 0, 0], ["P", "3a", 0, 0, 0.276], ["P", "3a", 0, 0, 0.3897], ["S", "9b", 0.0093, 0.3102, 0.0811], ["S", "9b", 0.0088, 0.6999, 0.9186]], "relaxed_in": "r²SCAN+rVV10", "starting_structure": "a calculated one from the Alexandria database"}, "values": {"lines_allowed_by_symmetry": 16, "strongest_line_cm-1": 384, "strongest_line_percent_of_area": 48, "strongest_line_efficiency_1e-9_per_cm_per_sr": 2900, "total_efficiency_1e-9_per_cm_per_sr": 6100, "lines": [{"frequency_cm-1": 110, "symmetry": "E", "area_percent_of_strongest": 2, "kinetic_energy_and_motion": "S 92%"}, {"frequency_cm-1": 164, "symmetry": "E", "area_percent_of_strongest": 9, "kinetic_energy_and_motion": "S 89%"}, {"frequency_cm-1": 171, "symmetry": "A", "area_percent_of_strongest": 1, "kinetic_energy_and_motion": "S 93%"}, {"frequency_cm-1": 177, "symmetry": "A", "area_percent_of_strongest": 6, "kinetic_energy_and_motion": "S 100%"}, {"frequency_cm-1": 200, "symmetry": "A", "area_percent_of_strongest": "<1", "kinetic_energy_and_motion": "P 53%, S 24%, Si 23%"}, {"frequency_cm-1": 218, "symmetry": "E", "area_percent_of_strongest": 9, "kinetic_energy_and_motion": "S 83%, P 15%"}, {"frequency_cm-1": 264, "symmetry": "E", "area_percent_of_strongest": 3, "kinetic_energy_and_motion": "S 51%, Si 38%"}, {"frequency_cm-1": 285, "symmetry": "A", "area_percent_of_strongest": 35, "kinetic_energy_and_motion": "S 97%"}, {"frequency_cm-1": 289, "symmetry": "E", "area_percent_of_strongest": 31, "kinetic_energy_and_motion": "S 80%, P 16%"}, {"frequency_cm-1": 307, "symmetry": "E", "area_percent_of_strongest": 4, "kinetic_energy_and_motion": "S 58%, Si 38%"}, {"frequency_cm-1": 384, "symmetry": "A", "area_percent_of_strongest": 100, "kinetic_energy_and_motion": "S 89%"}, {"frequency_cm-1": 390, "symmetry": "A", "area_percent_of_strongest": 2, "kinetic_energy_and_motion": "S 71%, Si 27%"}, {"frequency_cm-1": 480, "symmetry": "A", "area_percent_of_strongest": "<1", "kinetic_energy_and_motion": "S 44%, Si 32%, P 24%"}, {"frequency_cm-1": 555, "symmetry": "E", "area_percent_of_strongest": 2, "kinetic_energy_and_motion": "P 59%, S 41%; stretches P–S"}, {"frequency_cm-1": 562, "symmetry": "E", "area_percent_of_strongest": "<1", "kinetic_energy_and_motion": "P 58%, S 38%; stretches P–S"}, {"frequency_cm-1": 573, "symmetry": "A", "area_percent_of_strongest": 6, "kinetic_energy_and_motion": "P 87%; stretches P–P"}], "optical_modes_by_where_symmetry_allows_them": {"Raman and infrared": "8A + 8E"}, "mean_electronic_permittivity": 6.49}, "ground_state": {"method": "r²SCAN+rVV10", "program": "dft", "energy_above_hull_meV_per_atom": 41, "magnetic_order": "none"}, "notes_on_the_results": {"notes": ["In the vibration at 384 cm⁻¹, with the largest move of an atom taken as 0.1 Å, the first-order changes of length include +0.06 to +0.09 Å for P–S (2.04 Å long), +0.10 Å for P–P (2.16 Å long) and −0.06 to −0.01 Å for Si–S (2.35 Å long).", "For the three strongest lines, the sites with at least 15% of the kinetic energy are: S2 (58%) and S1 (31%) in the A line at 384 cm⁻¹; S1 (49%) and S2 (48%) in the A line at 285 cm⁻¹; S1 (41%) and S2 (39%) in the E line at 289 cm⁻¹. An element's sites are numbered in the structure's order.", "With a least direct gap of only 2.17 eV in r²SCAN+rVV10, the Raman strengths are rough, and in our test a gap of 1.2 eV gave ZnO the wrong strongest line. They grow fast as a gap narrows, so any error in the gap shows in them, and a laser of 2.33 eV that is near the real gap, or above it, gives other strengths, by resonance.", "Polar modes are given at their transverse frequencies, with only the Raman area that is scattered within about 15 cm⁻¹ of those. Their longitudinal and oblique waves scatter at other frequencies, up to 582 cm⁻¹, and are left out of the lines, the total and the shares."]}, "run_times": {"this_property": ["r²SCAN+rVV10 finite-difference Γ-point phonons with their ground state (9 atoms, 98 k-points): 62 s on 16 vCPUs (Intel Xeon).", "r²SCAN DFPT permittivity and Born charges with their ground state (9 atoms, 98 k-points, further k-points of its own for the field's response): 17 s on 16 vCPUs (Intel Xeon).", "r²SCAN DFPT Raman tensors and χ⁽²⁾ with their ground state (9 atoms, 4×4×4 k-mesh, further k-points of its own for the field's response): 78 s on 16 vCPUs (Intel Xeon).", "Together these used 42 vCPU-minutes."]}}